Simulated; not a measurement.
{"material": "amorphous Ge₂₂As₁₄Se₅₃Te₁₁", "nominal_atomic_percent": {"As": 14.0, "Ge": 22.0, "Se": 53.0, "Te": 11.0}, "how_its_cells_were_made": "A learned potential (a NEP) cooled 6 melts of about 100 atoms (starting temperature 1200 K) at 0.7 K/ps, under 0.3 GPa, and another, PET-MAD, annealed them. VASP, in r²SCAN+rVV10 without spin, then relaxed each glass's atoms and volume at 0 K. The melts were cooled under a load, which was chosen to bring six trial glasses near their measured densities. So fast a quench leaves more disorder than a real glass has, and the composition may really crystallise or unmix.", "cell": "Number 5 of 6. One cell's values scatter about the glass's.", "atoms_in_the_cell": {"As": 14, "Ge": 22, "Se": 53, "Te": 11}, "structure": {"method": "A learned potential's quench, last relaxed in r²SCAN+rVV10 by our DFT code.", "cubic_cell_side_angstrom": 14.499, "positions_angstrom": {"As": [[13.13, 2.01, 9.92], [7.61, 2.66, 6.7], [7.83, 7.23, 13.41], [9.71, 3.49, 9.22], [2.73, 8.92, 13.77], [14.27, 10.61, 5.19], [6.27, 12.91, 10.23], [2.21, 3.24, 9.36], [11.5, 0.21, 10.49], [10.11, 10.91, 7.19], [11.85, 11.87, 12.54], [8.2, 8.76, 0.94], [12.65, 2.19, 4.49], [9.47, 11.03, 0.96]], "Ge": [[3.5, 5.5, 3.87], [3.15, 12.83, 4.27], [12.41, 4.37, 1.82], [5.88, 10.88, 2.54], [14.16, 9.45, 13.01], [2.65, 6.03, 11.31], [6.57, 12.1, 5.72], [9.26, 4.05, 12.58], [12.74, 7.68, 3.64], [4.07, 13.9, 12.36], [6.81, 9.73, 8.7], [12.81, 13.14, 9.09], [6.98, 5.08, 3.93], [7.88, 6.37, 10.01], [10.92, 2.03, 0.48], [1.28, 7.2, 5.17], [12.11, 9.68, 6.27], [4.92, 2.99, 1.76], [2.75, 0.16, 1.0], [2.8, 3.05, 13.38], [0.31, 14.32, 6.78], [12.54, 9.71, 9.73]], "Se": [[0.4, 0.24, 9.18], [5.9, 9.35, 0.74], [9.59, 12.18, 13.35], [8.7, 8.99, 7.42], [5.34, 11.32, 7.62], [10.71, 11.29, 9.48], [10.82, 8.79, 4.49], [12.78, 14.13, 12.43], [8.83, 6.46, 4.17], [2.67, 12.86, 13.98], [13.57, 6.3, 5.36], [12.26, 0.06, 0.99], [14.16, 3.32, 3.02], [6.4, 13.57, 12.6], [7.21, 3.39, 2.25], [1.67, 10.11, 11.92], [4.37, 4.45, 0.0], [7.07, 10.72, 10.83], [4.06, 4.64, 9.98], [12.52, 8.1, 8.02], [6.13, 4.38, 6.03], [0.65, 7.83, 14.4], [1.91, 6.93, 2.88], [0.36, 1.91, 5.74], [3.49, 10.95, 2.83], [1.3, 1.87, 0.26], [12.64, 13.28, 6.7], [2.93, 5.81, 6.15], [5.04, 0.71, 1.11], [1.2, 4.54, 12.46], [11.15, 4.12, 11.08], [2.09, 12.74, 6.5], [3.82, 1.68, 11.72], [1.69, 14.28, 3.1], [12.22, 6.71, 1.55], [3.42, 3.15, 3.56], [9.35, 5.66, 8.25], [10.51, 3.18, 2.64], [3.83, 12.79, 10.29], [9.51, 5.71, 14.25], [12.42, 8.45, 11.73], [5.41, 6.6, 3.06], [5.27, 13.81, 4.64], [4.13, 7.33, 12.63], [9.09, 1.8, 13.41], [12.48, 3.63, 14.06], [13.13, 11.1, 14.4], [14.28, 11.35, 9.7], [6.86, 10.03, 4.53], [8.95, 7.99, 11.42], [14.13, 9.54, 3.06], [1.49, 9.3, 6.24], [7.23, 4.46, 11.35]], "Te": [[5.73, 7.37, 8.85], [8.74, 13.54, 6.13], [1.3, 7.39, 9.61], [11.78, 2.69, 7.73], [7.6, 12.69, 1.73], [11.88, 14.31, 3.46], [5.8, 1.36, 8.2], [0.33, 5.03, 8.54], [10.49, 4.87, 5.22], [8.01, 1.16, 4.53], [3.39, 2.17, 7.21]]}}, "density": {"method": "The volume that VASP's r²SCAN+rVV10 gave after the learned potential's quench.", "known_error": "It was about 4% under the measured density in 32 chalcogenide glasses and films.", "g_per_cm3": 4.49}, "thermal_conductivity": {"method": "Calculated by the harmonic theory of Allen and Feldman, in r²SCAN+rVV10 without spin, by our plane-wave PAW DFT code. That relaxed the cell's atoms again at its volume, to 0.003 eV/Å, and found its force constants by perturbation theory, at 300 eV and Γ. They were interpolated to 4×4×4 wavevectors. The long-ranged forces of the Born charges are left out in this cell, where the filled and empty levels at that k-point, which may be a defect's, lie within 0.5 eV, and the levels there are smeared by 0.05 eV. A mode's diffusivity sums its couplings to the others by the heat flux, and we gave that sum's delta function a Gaussian's standard deviation of 0.39 meV, which is four spacings of the lower half of the modes. The modes have Bose–Einstein statistics, and the structure is frozen at every temperature. Anharmonicity, the long free paths of sound waves, any electrons' heat and a film's interfaces are left out.", "known_error": "It usually reads low, and it failed its check on changes. For about 35 chalcogenide glasses and films at room temperature, it gave a median of about 0.75 of the measured value, and 0.6 to 1.15 for eight in ten. Most bulk selenides read about 0.7, as did Ge₂Sb₂Te₅, the best-measured film, while one laboratory's films and two Te-rich glasses mostly read high. It followed the changes among bulk Ge–Ga–Se glasses, but among like tellurides it did worse than assuming none. Other temperatures are unchecked, and many such glasses soften or crystallise below 600 K.", "at_300_k_w_per_m_k": 0.14, "along_x_y_and_z_at_300_k_w_per_m_k": [0.119, 0.149, 0.153], "by_temperature_w_per_m_k": {"100 K": 0.127, "150 K": 0.135, "200 K": 0.138, "250 K": 0.139, "300 K": 0.14, "400 K": 0.141, "500 K": 0.142, "600 K": 0.142}}, "run_times": ["r²SCAN+rVV10 relaxation, perturbation theory and Allen–Feldman sums in our DFT code (100 atoms): 1,052 s on 16 vCPUs (AMD EPYC)."]}